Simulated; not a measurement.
{"formula": "Ba2PdH6", "space_group": "Cmce", "property": "band gap", "method": {"name": "HSE06, without phonons or spin–orbit coupling, but for the values that name the coupling", "program": "dft", "known_error": "In our tests on nine compounds of Pd, Pt or Ir without moments, none an oxide, fluoride or chloride, HSE06 missed the measured gap by 0.3 eV on average, either way."}, "notes": ["HSE06's band edges were sought on its k-mesh, at points where the ground state's bands lie at or near their edges, and where its own levels pointed to a narrower gap. So a place that symmetry doesn't fix is usually taken from those bands, and is only rough.", "Coordinates of k are in the reciprocal axes of the conventional cell."], "values": {"band_gap_eV": 2.52, "gap_type": "indirect", "valence_top_at": "near k = (1, 0.41, 0)", "conduction_bottom_at": "near k = (1, 0, 0.43)", "least_direct_gap_eV": 2.56, "least_direct_gap_at": "near k = (1, 0, 0.43)", "band_gap_with_spin_orbit_eV": 2.51}, "structure": {"cell": {"a": 14.698, "b": 5.941, "c": 5.941}, "sites": [["Ba", "8d", 0.3573, 0, 0], ["Pd", "4a", 0, 0, 0], ["H", "8d", 0.1127, 0, 0], ["H", "8e", 0.25, 0.2497, 0.25], ["H", "8f", 0, 0.199, 0.801]], "relaxed_in": "r²SCAN", "starting_structure": "a guess, made by putting other elements into another crystal's structure, and relaxing or resizing it with learned potentials"}, "ground_state": {"method": "r²SCAN", "program": "dft", "energy_above_hull_meV_per_atom": 0, "band_gap_eV": 1.81, "magnetic_order": "none"}, "notes_on_the_results": {"notes": ["The gap with spin–orbit coupling is HSE06's, less the 0.01 eV that the coupling takes from the gap in r²SCAN on this structure."]}, "run_times": {"this_property": ["HSE06 single point with band energies (18 atoms, 36 k-points, bands at 8 k-points): 16 s on 16 vCPUs (AMD EPYC).", "r²SCAN+SOC single point with band energies (18 atoms, 36 k-points, with a search for the band edges over many further k-points): 14 s on 16 vCPUs (AMD EPYC).", "Together these used 8.0 vCPU-minutes.", "Of these, the runs added for a study of the band edges with spin–orbit coupling (methods run: r²SCAN+SOC) used 3.7 vCPU-minutes.", "A calculation may also rest on runs that weren't added for it."]}}